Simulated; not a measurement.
{"formula": "BiSnBS4", "space_group": "P2_1", "property": "point defect", "of": {"defect": "Sn on Bi's site"}, "method": {"name": "HSE06 supercell at one k-point, with the atoms held where r²SCAN+rVV10 left them after a search in PBEsol, and corrected for its size", "program": "VASP 6.6.1, with our DFT code for the band gap and the permittivities, and pydefect 0.10.1 for the correction", "known_error": "This sort of defect wasn't checked systematically, but donors' levels deeper than 0.1 eV were 0.3 eV from measured ones on average, and anion vacancies' 0.5 eV; it binds localised holes less deeply than our study in r²SCAN, by up to 2 eV in the widest gaps."}, "notes": ["Charges from +1 to −1 were calculated, in a supercell of 56 atoms whose images lie 11.2 Å apart. There, at one mean-value k-point, away from Γ, VASP relaxed ten defect structures with PBEsol, and then, with r²SCAN+rVV10, the best at each charge that the defect held. A relaxation stops, often at its first step in the second functional, once it is predicted to gain under 4 meV more in the first or 8 meV in the second, and that gain is counted. One that runs out of steps may have up to 50 meV left. The size correction (after Kumagai and Oba) uses a static permittivity of 11 to 56 by axis.", "Only the nearest neighbours are listed, so longer bonds may be left out.", "The remaining notes are on the crystal's structure and ground state.", "Without spin–orbit coupling, the gap in r²SCAN+rVV10 of a compound of Pb, Bi or Po can be far wider than the real one, as it is in PbTe and Bi₂Te₃.", "With spin–orbit coupling a gap in r²SCAN+rVV10 is usually too narrow, so it needn't be nearer the real one than the gap without."], "caution": "Some of these results are doubtful; see the notes after them.", "values": {"host_band_gap_eV": 2.05, "stable_charges": null, "transition_levels": [{"charges": "+1/-1", "above_valence_band_eV": null, "below_conduction_band_eV": null}]}, "structure": {"cell": {"a": 5.979, "b": 6.267, "c": 9.124, "beta": 107.63}, "sites": [["Bi", "2a", 0.1919, 0, 0.355], ["Sn", "2a", 0.2301, 0.0724, 0.9426], ["B", "2a", 0.3468, 0.4963, 0.3032], ["S", "2a", 0.0651, 0.4929, 0.3398], ["S", "2a", 0.0967, 0.4801, 0.9218], ["S", "2a", 0.4931, 0.251, 0.2826], ["S", "2a", 0.5035, 0.7403, 0.2988]], "relaxed_in": "r²SCAN+rVV10", "starting_structure": "a guess, made by putting other elements into another crystal's structure, and relaxing or resizing it with learned potentials"}, "ground_state": {"method": "r²SCAN+rVV10", "program": "our DFT code", "energy_above_hull_meV_per_atom": 0, "magnetic_order": "none"}, "notes_on_the_results": {"notes": ["VASP then ran HSE06 on three of the defect's structures and on the perfect cell, with the atoms held. Those are the states that were stable in r²SCAN or might become so, and the hybrid hasn't tested any other charge. The valence-band top is the perfect cell's highest level, moved by r²SCAN's step from its k-point to the true top, and the gap of 2.1 eV is HSE06's by our DFT code. These values leave out spin–orbit coupling, which narrows the ground state's gap by 0.18 eV.", "As the Fermi level rises through the gap, the defect's charge seems to go from +1 to −1. (+1/−1) isn't settled: at a charge of 0, the study in r²SCAN, with self-interaction taken out, traps its hole, and the hybrid binds it less than that study does, and by under 0.6 eV if at all, on a structure from that study. Whatever that state's energy, the charges +1 and −1 cross 0.31 eV above the valence-band top and 1.75 eV below the conduction-band bottom, so the acceptor level is at least that deep. The charge of +1 may not be stable at all, since the state at a charge of 0 may lie lower.", "Counting from the valence-band top, the study from r²SCAN+rVV10's energies, in the same gap, has (0/−1) at 0.40 eV. That study's energy at a charge of 0 isn't plain r²SCAN's, whose self-interaction tends to spread a carrier. The trapped hole's energy is taken from its orbital, as calculated in the same structure without that carrier.", "At a charge of −1, it has 3 S at 2.63 Å, where Bi had 3 S at 2.60 to 2.64 Å. At a charge of +1, it has 5 S at 2.63 to 3.12 Å and 1 B at 3.12 Å, where Bi had 3 S at 2.60 to 2.64 Å, and lies 0.9 Å off the site, and one Sn atom has moved 1.2 Å away from the defect's site, and two S have formed a bond of 2.09 Å.", "With self-interaction taken out, the study in r²SCAN traps a hole 0.40 eV from the valence-band top, at a charge of 0. Methods can differ by half an eV or more on such a carrier, even on one structure.", "At a charge of −1 at least one starting structure didn't settle, or rearranged the whole cell, and is left out.", "These further numbers aren't settled. A state at a charge of 0 isn't counted, since a carrier is bound less than in r²SCAN with its self-interaction taken out. If it is counted, then by HSE06's own states, at +1, 0 and −1, the metastable (0/−1) lies 0.28 eV above the valence-band top.", "No starting structure put a second hole into the first one's distortion, so a state with two may lie lower than any here, which would deepen its level or add one."]}, "run_times": {"this_property": ["Our DFT code, r²SCAN single point, 2 runs (14 atoms): 10 s (30 k-points) and 26 s (120 k-points) on 4 vCPUs (AMD EPYC).", "Our DFT code, r²SCAN single point with band energies (14 atoms, 30 k-points, bands at 100 k-points): 16 s on 16 vCPUs (AMD EPYC).", "Our DFT code, r²SCAN single point with band energies, 2 runs (14 atoms, 30 k-points): 22 s (bands at 35 k-points) and 26 s (bands at 40 k-points) on 4 vCPUs (AMD EPYC).", "Our DFT code, HSE06 single point with band energies (14 atoms, 30 k-points, bands at 5 k-points): 88 s on 16 vCPUs (AMD EPYC).", "Our DFT code, r²SCAN single point with band energies (14 atoms, 60 k-points, bands at 4 k-points): 20 s on 4 vCPUs (AMD EPYC).", "Our DFT code, r²SCAN DFPT Γ-point phonons, permittivity and Born charges with their ground state (14 atoms, 60 k-points, further k-points of its own for the field's response): 61 s on 16 vCPUs (AMD EPYC).", "Our DFT code, r²SCAN DFPT Γ-point phonons with their ground state (14 atoms, 200 k-points): 87 s on 16 vCPUs (AMD EPYC).", "pydefect, finite-size charge corrections, 14 runs: 1 to 3 s each on 4 vCPUs (AMD EPYC), summing to 30 s.", "Its runs, timed or not, include those on the perfect crystal, and the semilocal search for the defect's structures."]}}